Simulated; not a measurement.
{"formula": "Mg5InGa6", "space_group": "Immm", "property": "orbital make-up of the electronic states", "method": {"name": "r²SCAN, with Löwdin's projections of the states", "program": "our DFT code", "known_error": "In our tests on 61 crystals, our DFT code and VASP agreed within 0.05 eV on a centre and 1 point on a share nine times in ten, but another choice of orbitals often changes a share by 10 to 60% of itself, and typically moves a centre by 0.1 eV, or by 0.3 for an early metal's d and 0.7 for a metal's p."}, "notes": ["Our DFT code projects the states on free atoms' orbitals, made orthogonal by Löwdin's method, and our own script averages over energy, so counts and shares are approximate.", "A shell's centre is the mean energy of the middle 80% of its filled states, over all its element's atoms, and its marks are the means around their 10% and 90% points. Its count includes its share of the bonds, so a formally empty shell has one too.", "Energies are from the Fermi level, and states are counted down to −17 eV. A shell may have gaps between its marks, so its centre is a mean and needn't be a level. Weight in a distant band can pull a mark far out, and the centre too.", "Densities of states are of both spins, and are converged to about 5%, except beside narrow peaks and in dips. Those at the Fermi level are averaged over about 0.1 eV, so beside a steep edge they take in its tail.", "The rest of the states lies in shells that aren't named, such as most elements' outer s, or in no orbital, as between the atoms. Most metals' empty p shells aren't projected on, so their neighbours' counts and shares take in part of that weight.", "These states are calculated without spin–orbit coupling, which would split In 5p."], "structure": {"cell": {"a": 4.257, "b": 8.266, "c": 12.946}, "sites": [["Mg", "2a", 0, 0, 0], ["Mg", "4i", 0, 0, 0.3379], ["Mg", "4j", 0.5, 0, 0.1686], ["In", "2d", 0.5, 0, 0.5], ["Ga", "4h", 0, 0.2598, 0.5], ["Ga", "8l", 0, 0.2445, 0.1718]], "relaxed_in": "r²SCAN", "starting_structure": "a calculated one from the Alexandria database"}, "values": {"filled_shells": {"In 5s": {"electrons_per_atom": 1.2, "centre_eV": -5.3, "lower_mark_eV": -9.6, "upper_mark_eV": -0.9}, "In 5p": {"electrons_per_atom": 2.1, "centre_eV": -4.33, "lower_mark_eV": -8.6, "upper_mark_eV": -0.9}, "Ga 4s": {"electrons_per_atom": 1.4, "centre_eV": -5.87, "lower_mark_eV": -9.2, "upper_mark_eV": -1.5}, "Ga 4p": {"electrons_per_atom": 2.6, "centre_eV": -3.25, "lower_mark_eV": -7.5, "upper_mark_eV": -0.6}}, "states_at_the_fermi_level_per_eV_per_atom": 0.34, "mean_states_per_eV_per_atom_in_ranges_from_the_fermi_level": {"−1.5 to 0 eV": 0.34, "−0.3 to 0 eV": 0.33, "0 to 0.3 eV": 0.35, "0 to 1.5 eV": 0.36}, "shares_at_the_fermi_level_percent": {"Ga 4p": 56, "Ga 4s": 14, "In 5p": 6, "In 5s": 4, "the rest": 19}, "states_at_the_fermi_level_per_eV_per_atom_of_its_element": {"In 5s": 0.15, "In 5p": 0.25, "Ga 4s": 0.099, "Ga 4p": 0.39}}, "ground_state": {"method": "r²SCAN", "program": "our DFT code", "energy_above_hull_meV_per_atom": 76, "magnetic_order": "none"}, "notes_on_the_results": {"notes": ["Within 1.5 eV of the Fermi level the density of states, per eV and atom and averaged over about 0.1 eV, is highest (0.39) at the upper end of that range. Within 1.5 eV of the Fermi level it is lowest (0.32) at −0.70 eV."]}, "run_times": {"this_property": ["Our DFT code, r²SCAN single point with density of states (12 atoms, 9×9×9 k-mesh, 17×17×17 k-mesh for the density of states): 49 s on 16 vCPUs (AMD EPYC)."]}}